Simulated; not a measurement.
{"formula": "LaNiAsN", "space_group": "P4/nmm", "property": "relaxed structure and formation energy", "method": {"name": "r²SCAN", "program": "dft", "known_error": "On compounds other than oxides and halides in our tests, it missed measured formation enthalpies by 0.06 eV per atom and volumes by 1.6% on average. Its competing phases and elements may have used any of our builds. Put on one zero, their energies agreed within 0.13 meV per atom in nine of ten, but about one magnetic run in fifty ended in another state."}, "notes": ["A learned potential took the relaxation's first steps, and DFT finished it. No distortion of lower symmetry was looked for, except any that an order of spins or orbitals brings, so the crystal may be unstable against one.", "The hull is built from a list of measured and predicted phases of these elements, in the same method. Most of those were relaxed by a learned potential and then loosely by DFT, which in a few left the potential's cell as it was.", "In our tests the cohesive energies of 22 transition metals missed by 0.4 eV per atom on average, and a compound carries its elements' errors in proportion.", "The states at the Fermi level are averaged over about 0.1 eV.", "Our list of phases has no other structure of this formula, so none was compared."], "structure": {"origin_choice": 2, "cell": {"a": 3.898, "c": 8.399}, "sites": [["La", "2c", 0.25, 0.25, 0.3392], ["Ni", "2a", 0.75, 0.25, 0], ["As", "2c", 0.25, 0.25, 0.8532], ["N", "2c", 0.25, 0.25, 0.6263]], "relaxed_in": "r²SCAN", "before_relaxation": {"source": "a calculated one from the Alexandria database", "space_group": "P4/nmm", "origin_choice": 2, "cell": {"a": 3.914, "c": 8.451}, "sites": [["La", "2c", 0.25, 0.25, 0.3406], ["Ni", "2a", 0.75, 0.25, 0], ["As", "2c", 0.25, 0.25, 0.8513], ["N", "2c", 0.25, 0.25, 0.6238]]}}, "values": {"formation_energy_eV_per_atom": -1.023, "energy_above_hull_meV_per_atom": 0, "cohesive_energy_eV_per_atom": 5.08, "band_gap_eV": 0.0, "states_at_fermi_level_per_eV_per_atom": 0.33, "unenhanced_sommerfeld_coefficient_mJ_per_K2_per_mol_of_atoms": 0.78, "density_g_per_cm3": 7.46, "volume_Å3_per_atom": 15.95, "magnetic_order": "none", "dimensions_of_bonding": 3, "is_polar": false, "nearest_neighbours_Å": {"As–N": 1.91, "Ni–As": 2.31, "La–N": 2.41}, "neighbours": {"La": "5 N (1 at 2.41 and 4 at 2.77 Å), 4 As at 3.20 Å, 4 Ni at 3.45 Å and 8 La (4 at 3.86 and 4 at 3.90 Å) [1 more As at 4.08 Å]", "Ni": "4 As at 2.31 Å and 4 Ni at 2.76 Å [NiAs₄ tetrahedron, angles 107 to 115°]", "As": "1 N at 1.91 Å, 4 Ni at 2.31 Å and 4 La at 3.20 Å", "N": "1 As at 1.91 Å and 5 La (1 at 2.41 and 4 at 2.77 Å)"}, "lowest_mixture_of_other_formulas": [{"formula": "La3Ni2As2N3", "space_group": "I4/mmm", "share_of_atoms": 0.625, "formation_energy_eV_per_atom": -1.126, "structure_is_by_analogy": true}, {"formula": "LaNi2As2", "space_group": "P4/nmm", "share_of_atoms": 0.312, "formation_energy_eV_per_atom": -0.926, "structure_is_from": "the Materials Project"}, {"formula": "N2", "space_group": "Pa-3", "share_of_atoms": 0.062, "formation_energy_eV_per_atom": -0.016, "structure_is_from": "the Materials Project"}], "energy_above_that_mixture_meV_per_atom": -28}, "notes_on_the_results": {"notes": ["Through its 5 N, La shares edges with 8 La, and corners with 4 La (La–N–La 168°). That count leaves out Ni and As.", "The formation energy is relative to double hcp La, ferromagnetic fcc Ni, black As (not its usual form) and N₂ molecules.", "The relaxed crystal is itself among the listed phases, one from Alexandria.", "No lower state came from starting with parallel or opposed spins."]}, "run_times": {"relaxation_and_ground_state": ["The learned potential PET-OMat, first guess at the structure, which DFT may not use (8 atoms): 9 s on 4 vCPUs (AMD EPYC).", "r²SCAN single point, 9 runs (8 atoms): from 8 s (294 k-points, light settings) to 18 s (294 k-points, spin-polarised, light settings) on 4 vCPUs (AMD EPYC), summing to 1.9 min.", "r²SCAN single point, 3 runs (16 atoms, spin-polarised, light settings): from 8 s (150 k-points) to 11 s (196 k-points) on 16 vCPUs (AMD EPYC), summing to 28 s.", "r²SCAN relaxation (8 atoms, 294 k-points, 6 steps): 17 s on 4 vCPUs (AMD EPYC).", "r²SCAN single point with band energies (8 atoms, 384 k-points, bands at 164 k-points): 16 s on 4 vCPUs (AMD EPYC).", "Together these used 18 vCPU-minutes."]}}